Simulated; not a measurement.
{"formula": "Li3LaBi2S6", "space_group": "C2/m", "property": "relaxed structure and formation energy", "method": {"name": "r²SCAN", "program": "dft", "known_error": "On compounds other than oxides and halides in our tests, it missed measured formation enthalpies by 0.06 eV per atom and volumes by 1.6% on average. Its competing phases and elements may have used any of our builds. Put on one zero, their energies agreed within 0.13 meV per atom in nine of ten, but about one magnetic run in fifty ended in another state."}, "notes": ["A learned potential took the relaxation's first steps, and DFT finished it. No distortion of lower symmetry was looked for, except any that an order of spins or orbitals brings, so the crystal may be unstable against one.", "The values with spin–orbit coupling rest on a further run, with no atom moved. All the others leave it out. In our tests on four compounds of Pb, formation energies lay 0.12 eV per atom below measured enthalpies on average without the coupling, and 0.03 below with it.", "The hull is built from a list of measured and predicted phases of these elements, in the same method. Most of those were relaxed by a learned potential and then loosely by DFT, which in a few left the potential's cell as it was.", "Without spin–orbit coupling, which lowers free atoms of Tl, Pb, Bi and Po, the cohesive energy is too high.", "A label such as Li1 counts that element's sites, in the structure's order.", "The formation energy is relative to bcc Li, double hcp La, rhombohedral Bi and orthorhombic S₈.", "Our list of phases has no other structure of this formula, so none was compared.", "Without spin–orbit coupling, the gap in r²SCAN of a compound of Pb, Bi or Po can be far wider than the real one, as it is in PbTe and Bi₂Te₃.", "With spin–orbit coupling a gap in r²SCAN is usually too narrow, so it needn't be nearer the real one than the gap without."], "values": {"formation_energy_eV_per_atom": -1.267, "energy_above_hull_meV_per_atom": 19, "cohesive_energy_eV_per_atom": 3.85, "band_gap_eV": 2.41, "gap_is_direct": false, "least_direct_gap_eV": 2.47, "density_g_per_cm3": 4.79, "volume_Å3_per_atom": 22.23, "magnetic_order": "none", "formation_energy_with_spin_orbit_eV_per_atom": -1.206, "band_gap_with_spin_orbit_eV": 1.76, "least_direct_gap_with_spin_orbit_eV": 1.99, "dimensions_of_bonding": 3, "is_polar": false, "nearest_neighbours_Å": {"Li–S": 2.58, "Bi–S": 2.8, "La–S": 2.88}, "neighbours": {"Li1": "6 S (2 at 2.68 and 4 at 2.82 Å) [LiS₆ octahedron, angles 86 to 94°]", "Li2": "6 S (2 at 2.58, 2 at 2.76 and 2 at 3.04 Å) [LiS₆ octahedron, uneven bonds, angles 82 to 97°]", "La": "6 S (4 at 2.88 and 2 at 2.89 Å) [LaS₆ octahedron]", "Bi": "6 S (2 at 2.80, 2 at 2.82 and 2 at 2.86 Å) [BiS₆ octahedron]", "S1": "3 Li (1 at 2.68 and 2 at 3.04 Å), 2 Bi at 2.80 Å and 1 La at 2.89 Å", "S2": "3 Li (1 at 2.58, 1 at 2.76 and 1 at 2.82 Å), 2 Bi at 2.82 and 2.86 Å and 1 La at 2.88 Å"}, "shortest_distances_of_other_pairs_Å": {"Li–Li": 3.78, "Li–Bi": 3.78, "Li–La": 3.94}, "lowest_mixture_of_other_formulas": [{"formula": "LiBiS2", "space_group": "R-3m", "share_of_atoms": 0.5, "formation_energy_eV_per_atom": -0.849, "structure_is_from": "the Materials Project"}, {"formula": "LiLa2BiS5", "space_group": "Pnma", "share_of_atoms": 0.375, "formation_energy_eV_per_atom": -1.793, "structure_is_by_analogy": true}, {"formula": "Li2S", "space_group": "Fm-3m", "share_of_atoms": 0.125, "formation_energy_eV_per_atom": -1.511, "structure_is_from": "the Materials Project"}], "energy_above_that_mixture_meV_per_atom": 19}, "structure": {"cell": {"a": 6.966, "b": 12.155, "c": 6.679, "beta": 109.39}, "sites": [["Li", "2a", 0, 0, 0], ["Li", "4g", 0, 0.311, 0], ["La", "2d", 0, 0.5, 0.5], ["Bi", "4h", 0, 0.1646, 0.5], ["S", "4i", 0.2397, 0, 0.7581], ["S", "8j", 0.2472, 0.1693, 0.2403]], "relaxed_in": "r²SCAN", "before_relaxation": {"source": "a calculated one from the Alexandria database", "space_group": "C2/m", "cell": {"a": 6.976, "b": 12.192, "c": 6.687, "beta": 109.26}, "sites": [["Li", "2a", 0, 0, 0], ["Li", "4g", 0, 0.3105, 0], ["La", "2d", 0, 0.5, 0.5], ["Bi", "4h", 0, 0.1647, 0.5], ["S", "4i", 0.2405, 0, 0.7588], ["S", "8j", 0.2483, 0.1686, 0.2396]]}}, "notes_on_the_results": {"notes": ["Through its 6 S, each Li shares edges with 6 Li, 2 La and 4 Bi, and corners with 2 La and 4 Bi. Through its 6 S, La shares edges with 6 Li and 6 Bi, and corners with 6 Li. Through its 6 S, Bi shares edges with 6 Li, 3 La and 3 Bi, and corners with 6 Li.", "No moments survive from a start with parallel spins.", "The band gap is indirect, from the zone-boundary point k = (0, 1, 0) to a point near k = (0, 0, 0.17). The least direct gap lies at the zone-boundary point k = (0, 1, 0). Here k is in the reciprocal axes of the conventional cell."]}, "run_times": {"relaxation_and_ground_state": ["The learned potential PET-MAD, first guess at the structure, which DFT may not use (12 atoms): 12 s on 4 vCPUs (AMD EPYC).", "r²SCAN single point, 3 runs (12 atoms): from 6 s (3×3×3 k-mesh) to 27 s (135 k-points) on 4 vCPUs (Intel Xeon), summing to 47 s.", "r²SCAN relaxation (12 atoms, 36 k-points, 6 steps): 23 s on 4 vCPUs (Intel Xeon).", "r²SCAN single point with band energies (12 atoms, 36 k-points, bands at 70 k-points): 7 s on 16 vCPUs (Intel Xeon).", "r²SCAN single point with band energies (12 atoms, 36 k-points, bands at 15 k-points): 16 s on 4 vCPUs (Intel Xeon).", "r²SCAN+SOC single point with band energies, 2 runs (12 atoms, 3×3×3 k-mesh): 8 s (with a search for the band edges over many further k-points) and 11 s (bands at 10 k-points) on 16 vCPUs.", "Together these used 13 vCPU-minutes."]}}